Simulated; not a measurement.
{"formula": "C6H13NO4", "space_group": "P2/c", "property": "electric field gradients and quadrupole couplings", "method": {"name": "r²SCAN+rVV10", "program": "dft", "known_error": "In our tests on 74 crystals, 83 quadrupole couplings of various elements lay typically 10% from the measured ones, and within 25% four times in five, though small ones can be far off."}, "notes": ["The gradients are for atoms at rest. Vzz is the tensor's principal value of largest size. A coupling is the size of eQVzz/h, for the isotope's tabulated quadrupole moment Q (Stone, IAEA, INDC(NDS)-0833, 2021). A site's number counts its element's sites in the structure's order.", "Our tests had no ²H, and no ¹⁴N in a molecule. Where water or a CH₃, NH₃ or NH₄ group turns, a measured coupling is an average, and can be far smaller.", "The remaining notes are on the crystal's structure and ground state.", "The gap in r²SCAN+rVV10 is typically 20 to 30% too narrow, by our tests."], "caution": "Some of these results are doubtful; see the notes after them.", "structure": {"cell": {"a": 6.652, "b": 5.51, "c": 13.325, "beta": 117.97}, "sites": [["C", "4g", 0.0437, 0.3735, 0.0265], ["C", "4g", 0.3398, 0.2517, 0.8842], ["C", "4g", 0.3972, 0.0995, 0.8069], ["H", "2a", 0, 0, 0], ["H", "4g", 0.2211, 0.398, 0.838], ["H", "4g", 0.2605, 0.137, 0.9225], ["H", "4g", 0.2481, 0.0124, 0.7393], ["H", "4g", 0.3765, 0.3635, 0.6908], ["H", "4g", 0.4934, 0.3311, 0.9524], ["H", "4g", 0.4791, -0.0414, 0.6463], ["O", "4g", 0.0813, 0.1977, 0.5336], ["O", "4g", 0.2187, 0.3565, 0.1178], ["N", "2f", 0.5, 0.7494, 0.25]], "relaxed_in": "r²SCAN+rVV10", "starting_structure": "a measured one from the Crystallography Open Database"}, "values": {"sites": {"C1": {"Vzz_1e21_V_per_m2": 3.67, "asymmetry": 0.43}, "C2": {"Vzz_1e21_V_per_m2": 0.64, "asymmetry": 0.38}, "C3": {"Vzz_1e21_V_per_m2": 3.81, "asymmetry": 0.27}, "H1": {"Vzz_1e21_V_per_m2": 0.32, "asymmetry": 0.7, "isotope": "2H", "quadrupole_coupling_size_MHz": 0.022, "highest_NQR_line_MHz": 0.02}, "H2": {"Vzz_1e21_V_per_m2": 2.78, "asymmetry": 0.03, "isotope": "2H", "quadrupole_coupling_size_MHz": 0.192, "highest_NQR_line_MHz": 0.145}, "H3": {"Vzz_1e21_V_per_m2": 2.81, "asymmetry": 0.03, "isotope": "2H", "quadrupole_coupling_size_MHz": 0.195, "highest_NQR_line_MHz": 0.147}, "H4": {"Vzz_1e21_V_per_m2": 2.7, "asymmetry": 0.08, "isotope": "2H", "quadrupole_coupling_size_MHz": 0.187, "highest_NQR_line_MHz": 0.144}, "H5": {"Vzz_1e21_V_per_m2": 2.53, "asymmetry": 0.08, "isotope": "2H", "quadrupole_coupling_size_MHz": 0.175, "highest_NQR_line_MHz": 0.135}, "H6": {"Vzz_1e21_V_per_m2": 2.81, "asymmetry": 0.03, "isotope": "2H", "quadrupole_coupling_size_MHz": 0.194, "highest_NQR_line_MHz": 0.147}, "H7": {"Vzz_1e21_V_per_m2": 2.63, "asymmetry": 0.08, "isotope": "2H", "quadrupole_coupling_size_MHz": 0.182, "highest_NQR_line_MHz": 0.14}, "O1": {"Vzz_1e21_V_per_m2": 10.5, "asymmetry": 0.73, "isotope": "17O", "quadrupole_coupling_size_MHz": 6.47, "highest_NQR_line_MHz": 1.79}, "O2": {"Vzz_1e21_V_per_m2": -14.3, "asymmetry": 0.12, "isotope": "17O", "quadrupole_coupling_size_MHz": 8.84, "highest_NQR_line_MHz": 2.64}, "N": {"Vzz_1e21_V_per_m2": -2.3, "asymmetry": 0.85, "Vzz_axis": "at 37° to the line to its nearest atom, an H", "isotope": "14N", "quadrupole_coupling_size_MHz": 1.14, "highest_NQR_line_MHz": 1.09}}}, "ground_state": {"method": "r²SCAN+rVV10", "program": "dft", "energy_above_hull_meV_per_atom": 110, "magnetic_order": "none"}, "notes_on_the_results": {"notes": ["By Löwdin's projections, N's p orbital along the axis of Vzz holds 1.41 electrons, and the two across it 1.27 each on average. These counts move charge from anions to cations, so they compare only between sites with like neighbours, and to about 0.03 electron. In our tests an imbalance of under 0.2 electron followed the gradient poorly.", "Where the asymmetry is near 1, Vzz's sign and axis say little.", "The remaining notes are on the crystal's structure and ground state.", "Its volume ends 8% smaller than in the measured structure from which it began. The calculation leaves out thermal and zero-point expansion.", "Learned potentials relaxed some other structures of this formula and put them higher, and DFT didn't calculate them, so one may still be lower."]}, "run_times": {"this_property": ["r²SCAN+rVV10 single point with electric field gradients (48 atoms, 100 k-points): 13 s on 16 vCPUs (AMD EPYC).", "r²SCAN+rVV10 single point (48 atoms, 100 k-points): 20 s on 16 vCPUs (AMD EPYC).", "Together these used 8.8 vCPU-minutes."]}}